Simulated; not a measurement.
{"formula": "Na2ScInI6", "space_group": "R3", "property": "orbital make-up of the electronic states", "method": {"name": "r²SCAN+rVV10, with Löwdin's projections of the states", "program": "our DFT code", "known_error": "In our tests on 61 crystals, our DFT code and VASP agreed within 0.05 eV on a centre and 1 point on a share nine times in ten, but another choice of orbitals often changes a share by 10 to 60% of itself, and typically moves a centre by 0.1 eV, or by 0.3 for an early metal's d and 0.7 for a metal's p."}, "notes": ["Our DFT code projects the states on free atoms' orbitals, made orthogonal by Löwdin's method, and our own script averages over energy, so counts and shares are approximate.", "A shell's centre is the mean energy of the middle 80% of its filled states, over all its element's atoms, and its marks are the means around their 10% and 90% points. Its count includes its share of the bonds, so a formally empty shell has one too.", "Energies are from the valence-band top, and states are counted down to −17 eV. A shell may have gaps between its marks, so its centre is a mean and needn't be a level. Weight in a distant band can pull a mark far out, and the centre too.", "The shares of the highest filled and the lowest empty state are means over any states that are degenerate with them. Those within 0.3 eV can differ, since a flatter band nearby can outweigh that state.", "The rest of the states lies in shells that aren't named, such as most elements' outer s, or in no orbital, as between the atoms. Most metals' empty p shells aren't projected on, so their neighbours' counts and shares take in part of that weight.", "The d shell of Sc is wide enough to take in part of the neighbours' states, so its weight in the filled states can be too high.", "These states are calculated without spin–orbit coupling, which would split I 5p and In 5p.", "The remaining notes are on the crystal's structure and ground state.", "The gap of a halide in r²SCAN+rVV10 is typically 25 to 35% too narrow, by our tests."], "values": {"filled_shells": {"Sc 3d": {"electrons_per_atom": 1.6, "centre_eV": null, "lower_mark_eV": null, "upper_mark_eV": -1.2}, "In 5s": {"electrons_per_atom": 1.9, "centre_eV": -2.68, "lower_mark_eV": -4.5, "upper_mark_eV": -0.1}, "In 5p": {"electrons_per_atom": 1.0, "centre_eV": null, "lower_mark_eV": null, "upper_mark_eV": -1.5}, "I 5p": {"electrons_per_atom": 5.4, "centre_eV": -2.08, "lower_mark_eV": -3.4, "upper_mark_eV": -1.0}}, "shares_within_0.3_eV_of_the_valence_band_top_percent": {"I 5p": 57, "In 5s": 35, "Sc 3d": 5, "In 5p": 1, "the rest": 3}, "shares_within_0.3_eV_of_the_conduction_band_bottom_percent": {"Sc 3d": 86, "I 5p": 7, "In 5p": 3, "the rest": 3}, "shares_of_the_highest_filled_state_percent": {"I 5p": 62, "In 5s": 33, "Sc 3d": 1, "the rest": 3}, "shares_of_the_lowest_empty_state_percent": {"Sc 3d": 84, "In 5p": 8, "I 5p": 3, "the rest": 4}}, "structure": {"cell": {"a": 7.81, "c": 21.651}, "sites": [["Na", "3a", 0, 0, 0], ["Na", "3a", 0, 0, 0.4845], ["Sc", "3a", 0, 0, 0.6699], ["In", "3a", 0, 0, 0.181], ["I", "9b", 0.0008, 0.3072, 0.7444], ["I", "9b", 0.023, 0.7146, 0.5885]], "relaxed_in": "r²SCAN+rVV10", "starting_structure": "a calculated one from the Alexandria database"}, "ground_state": {"method": "r²SCAN+rVV10", "program": "our DFT code", "energy_above_hull_meV_per_atom": 51, "magnetic_order": "none"}, "notes_on_the_results": {"notes": ["Part of Sc 3d lies far down, among the s bands, which pull its lower mark down to −7.1 eV, and can pull its centre too, which comes out at −2.48 eV, so neither is given as a value.", "Part of In 5p lies far down, among the s bands, which pull its lower mark down to −12.2 eV, and can pull its centre too, which comes out at −3.98 eV, so neither is given as a value."]}, "run_times": {"this_property": ["Our DFT code, r²SCAN+rVV10 single point with density of states (10 atoms, 4×4×4 k-mesh, 9×9×9 k-mesh for the density of states): 95 s on 16 vCPUs (Intel Xeon)."]}}